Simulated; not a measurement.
{"formula": "Na2Ag2ThSe4", "space_group": "C2/m", "property": "band gap", "method": {"name": "HSE06, without phonons or spin–orbit coupling, but for the values that name the coupling", "program": "dft", "known_error": "In our tests on 80 compounds of Cu or Ag, HSE06 missed the measured gap by 0.35 eV on average, and was usually too narrow."}, "notes": ["The change that spin–orbit coupling makes to the gap is from HSE06 made self-consistent with it."], "values": {"band_gap_eV": 1.85, "gap_type": "direct", "valence_top_at": "Γ", "conduction_bottom_at": "Γ", "least_direct_gap_eV": 1.85, "band_gap_with_spin_orbit_eV": 1.83, "least_direct_gap_with_spin_orbit_eV": 1.83}, "structure": {"cell": {"a": 15.217, "b": 4.205, "c": 7.728, "beta": 115.9}, "sites": [["Na", "4i", 0.1407, 0, 0.5598], ["Ag", "4i", 0.3167, 0, 0.0123], ["Th", "2a", 0, 0, 0], ["Se", "4i", 0.2124, 0, 0.23], ["Se", "4i", 0.4982, 0, 0.7348]], "relaxed_in": "r²SCAN+rVV10", "starting_structure": "a calculated one from the Alexandria database"}, "ground_state": {"method": "r²SCAN+rVV10", "program": "dft", "energy_above_hull_meV_per_atom": 34, "band_gap_eV": 1.46, "band_gap_with_spin_orbit_eV": 1.45, "magnetic_order": "none"}, "run_times": {"this_property": ["HSE06 single point with band energies (9 atoms, 80 k-points, bands at 2 k-points): 52 s on 16 vCPUs (Intel Xeon).", "HSE06 single point (9 atoms, 16 k-points): 17 s on 16 vCPUs (Intel Xeon).", "HSE06+SOC single point (9 atoms, 16 k-points): 41 s on 16 vCPUs (AMD EPYC).", "Together these used 29 vCPU-minutes."]}}